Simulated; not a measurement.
{"formula": "Ca2SnO4", "space_group": "P4_2/ncm", "property": "band gap under pressure", "method": {"name": "r²SCAN, from cells of slightly less and more volume with the shape and atoms relaxed, at 0 K", "program": "dft", "known_error": "In our tests of r²SCAN on nine mostly stiff crystals without moments, the gap's dE/d ln V was on average 1.0 eV from the measured one and its dE/dP 7 meV per GPa, though a soft crystal's error per GPa can be many times that."}, "notes": ["The slopes leave out spin–orbit coupling, which can change them.", "The remaining notes are on the crystal's structure and ground state.", "The gap in r²SCAN is typically 20 to 30% too narrow, by our tests."], "caution": "Some of these results are doubtful; see the notes after them.", "structure": {"origin_choice": 2, "cell": {"a": 5.722, "c": 11.599}, "sites": [["Ca", "8i", 0.0247, 0.0247, 0.1494], ["Sn", "4c", 0, 0, 0.5], ["O", "4a", 0.75, 0.25, 0], ["O", "4e", 0.25, 0.25, 0.4542], ["O", "8i", 0.0641, 0.0641, 0.6698]], "relaxed_in": "r²SCAN", "starting_structure": "a guess, made by putting other elements into another crystal's structure, and relaxing or resizing it with learned potentials"}, "values": {"gap_slope_with_pressure_meV_per_GPa": 61.6, "gap_slope_with_log_volume_eV": -8.16, "least_direct_gap_slope_with_log_volume_eV": -7.01, "hydrostatic_bulk_modulus_GPa": 132}, "measured": ["Measured on Ca2SnO4 (orthorhombic Pb2PtO4-type, Pbam): bulk modulus 125 GPa (300 K, high-pressure synchrotron powder XRD)."], "ground_state": {"method": "r²SCAN", "program": "dft", "energy_above_hull_meV_per_atom": 74, "band_gap_eV": 3.8, "band_gap_with_spin_orbit_eV": 3.8, "magnetic_order": "none"}, "notes_on_the_results": {"notes": ["With 2% less and more volume (steps of 0.02 in ln V), and the shape and atoms relaxed, the pressure changes by +2.77 and −2.53 GPa, which is a bulk modulus of 132 GPa. Each 1% of volume changes a by 0.34% and c by 0.32%.", "The r²SCAN gap changes by +165 meV when squeezed and by −162 meV when stretched, so dE/d ln V is −8.16 eV and dE/dP is 61.6 meV per GPa.", "The least direct gap changes by +142 meV when squeezed and by −138 meV when stretched, so its dE/d ln V is −7.01 eV and its dE/dP is 52.9 meV per GPa.", "A small strain leads to a lower energy, so the structure may be unstable, and these results are for it with its symmetry kept.", "The remaining notes are on the crystal's structure and ground state.", "The crystal lies 74 meV per atom above another structure of this formula, a measured one (COD 1529022) in space group Pbam."]}, "run_times": {"this_property": ["r²SCAN relaxation in a fixed cell, 5 runs (28 atoms, 100 k-points): from 11 s (2 steps) to 17 s (4 steps) on 16 vCPUs, summing to 66 s.", "r²SCAN single point with band energies, 3 runs (28 atoms, 32 k-points): from 9 s (bands at 47 k-points) to 14 s (bands at 48 k-points) on 16 vCPUs (AMD EPYC), summing to 36 s.", "Together these used 27 vCPU-minutes."]}}